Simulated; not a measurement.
{"formula": "Pt6InSb", "space_group": "P4/mmm", "property": "plasma frequency and Fermi velocity", "method": {"name": "r²SCAN", "program": "The DFT code and BoltzTraP2 26.3.1", "known_error": "In our tests on 28 metals, its plasma frequencies missed the measured ones by 13% in the median and were mostly too high, most of all in the magnets Fe and FeSn, at 1.7 and 2.6 times the measured."}, "notes": ["BoltzTraP2 interpolated the bands from 160 irreducible k-points. The sums over the Fermi surface are at 300 K, without spin–orbit coupling. The plasma frequency is Drude's, unscreened. All electrons are taken to have one mean free path λ, which isn't calculated. Correlations that make electrons heavier are left out."], "values": {"plasma_frequency_eV": 2.37, "rms_fermi_velocity_1e5_m_per_s": 3.2, "resistivity_times_mean_free_path_1e-16_ohm_m2": 29.3, "lowest_plasma_frequency_eV": 2.32, "highest_plasma_frequency_eV": 2.4, "resistivity_times_mean_free_path_along_best_axis_1e-16_ohm_m2": 29.2, "resistivity_times_mean_free_path_along_worst_axis_1e-16_ohm_m2": 29.5}, "structure": {"cell": {"a": 4.028, "c": 8.067}, "sites": [["Pt", "1a", 0, 0, 0], ["Pt", "1b", 0, 0, 0.5], ["Pt", "4i", 0, 0.5, 0.2502], ["In", "1c", 0.5, 0.5, 0], ["Sb", "1d", 0.5, 0.5, 0.5]], "relaxed_in": "r²SCAN", "starting_structure": "a calculated one from the Alexandria database"}, "ground_state": {"method": "r²SCAN", "program": "dft", "energy_above_hull_meV_per_atom": 34, "magnetic_order": "none"}, "notes_on_the_results": {"notes": ["The plasma frequency is 2.40 eV in the ab plane and 2.32 along c, with a root mean square of 2.37. On their own k-mesh, these sums have 0.34 states per eV and atom at the Fermi level.", "The resistivity times λ is 29.2 × 10⁻¹⁶ Ω m² in the ab plane and 29.5 along c, with a harmonic mean of 29.3."]}, "run_times": {"this_property": ["r²SCAN single point with band energies, 2 runs (8 atoms, 384 k-points): 22 s (bands at 65 k-points) and 31 s (bands at 160 k-points) on 4 vCPUs (AMD EPYC).", "r²SCAN single point with band energies (8 atoms, 384 k-points, bands at 320 k-points): 16 s on 16 vCPUs (AMD EPYC).", "BoltzTraP2, band interpolation and Boltzmann transport, 2 runs (8 atoms): 4 s (5 bands, 65 irreducible k-points) and 4 s (6 bands, 160 irreducible k-points) on 4 vCPUs (AMD EPYC).", "Together these used 8.3 vCPU-minutes."]}}